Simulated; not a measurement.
{"formula": "CsLiTcBr6", "space_group": "P312", "property": "magnetic ground state among collinear orders", "method": {"name": "r²SCAN+rVV10", "program": "dft", "known_error": "On insulators without a U in our tests, it told rightly whether a magnet has a net moment or is an antiferromagnet in 124 of 135, missed measured ordered moments by 0.4 μB on average, and gave an order to 9 of 22 that really have none. Its competing phases and elements may have used any of our builds. Put on one zero, their energies agreed within 0.13 meV per atom in nine of ten, but about one magnetic run in fifty ended in another state."}, "notes": ["The moments are spins alone, and a site's is that within a sphere whose radius is about 0.4 of its atom's shortest bond. That holds only a third to three quarters of a 4d or 5d ion's spin.", "Without a U, the gap in r²SCAN+rVV10 of a compound with moments on an open d shell can be several times too narrow.", "The nearest spins form triangles, whose three spins can't all be opposed. So a non-collinear order, which this search leaves out, may be lower."], "caution": "Some of these results are doubtful; see the notes after them.", "values": {"magnetic_order": "antiferromagnetic", "kind_of_order_is_decided_in_this_method": true, "net_moment_μB_per_formula_unit": 0.0, "site_moments_μB": {"Tc": [2.19, -2.19], "Br": [0.03, -0.03]}, "list_of_orders": [{"order": "the ground state's order (spins opposed in 2/3 of the Tc–Tc pairs at 6.71 Å and all at 8.13 Å)", "energy_meV_per_magnetic_atom": -3.4}, {"order": "spins opposed in 2/3 of the Tc–Tc pairs at 6.71 Å and none at 8.13 Å", "energy_meV_per_magnetic_atom": -3.4}, {"order": "spins opposed in none of the Tc–Tc pairs at 6.71 Å and all at 8.13 Å", "energy_meV_per_magnetic_atom": -0.4}, {"order": "parallel spins", "energy_meV_per_magnetic_atom": 0}]}, "structure": {"cell": {"a": 6.707, "c": 8.13}, "sites": [["Cs", "1a", 0, 0, 0], ["Li", "1d", "1/3", "2/3", 0.5], ["Tc", "1f", "2/3", "1/3", 0.5], ["Br", "6l", 0.3699, 0.0184, 0.6796]], "relaxed_in": "r²SCAN+rVV10", "starting_structure": "a calculated one from the Alexandria database"}, "ground_state": {"method": "r²SCAN+rVV10", "program": "dft", "energy_above_hull_meV_per_atom": 81}, "notes_on_the_results": {"notes": ["By their coarse meshes of k-points, the list's energies can be several meV off.", "Spins are opposed in 2/3 of the Tc–Tc pairs at 6.71 Å and in all at 8.13 Å. The spins form alternating (101) layers, 4.7 Å apart. With its spins parallel, the net moment is 3.00 μB per formula unit, which counts the spin outside the spheres too.", "This is the lowest state found from five collinear starts. The list's distances and energies, per Tc, are from rougher runs with fewer k-points, on the structure relaxed from parallel spins. With the full k-points, and relaxed only where that promised a gain, this state lies 3.4 meV per Tc below parallel spins. Relaxing this order promised next to no gain, so its structure is the one to which the parallel start relaxed. The list leaves out the state without moments, which lies at +1573."]}}